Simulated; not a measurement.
{"formula": "ErAl3", "space_group": "Pm-3m", "property": "orbital make-up of the electronic states", "method": {"name": "r²SCAN, with Löwdin's projections of the states", "program": "our DFT code", "known_error": "In our tests on 61 crystals, our DFT code and VASP agreed within 0.05 eV on a centre and 1 point on a share nine times in ten, but another choice of orbitals often changes a share by 10 to 60% of itself, and typically moves a centre by 0.1 eV, or by 0.3 for an early metal's d and 0.7 for a metal's p."}, "notes": ["Our DFT code projects the states on free atoms' orbitals, made orthogonal by Löwdin's method, and our own script averages over energy, so counts and shares are approximate.", "A shell's centre is the mean energy of the middle 80% of its filled states, over all its element's atoms, and its marks are the means around their 10% and 90% points. Its count includes its share of the bonds, so a formally empty shell has one too.", "Energies are from the Fermi level, and states are counted down to −17 eV. A shell may have gaps between its marks, so its centre is a mean and needn't be a level. Weight in a distant band can pull a mark far out, and the centre too.", "Densities of states are of both spins, and are converged to about 5%, except beside narrow peaks and in dips. Those at the Fermi level are averaged over about 0.1 eV, so beside a steep edge they take in its tail.", "The rest of the states lies in shells that aren't named, such as most elements' outer s, or in no orbital, as between the atoms. Most metals' empty p shells aren't projected on, so their neighbours' counts and shares take in part of that weight.", "The d shell of Er is wide enough to take in part of the neighbours' states, so its weight in the filled states and at the Fermi level can be too high.", "The remaining notes are on the crystal's structure and ground state.", "Er is calculated as trivalent, with its 4f electrons held in the core, so their moment and levels are left out. Its PAW file is pslibrary's, regenerated with an added f projector that was set by agreement with VASP."], "structure": {"cell": {"a": 4.207}, "sites": [["Er", "1a", 0, 0, 0], ["Al", "3c", 0, 0.5, 0.5]], "relaxed_in": "r²SCAN", "starting_structure": "a calculated one from the Materials Project"}, "values": {"filled_shells": {"Er 5d": {"electrons_per_atom": 2.8, "centre_eV": -2.58, "lower_mark_eV": -5.8, "upper_mark_eV": -0.6}, "Al 3p": {"electrons_per_atom": 2.0, "centre_eV": -3.36, "lower_mark_eV": -7.3, "upper_mark_eV": -1.0}}, "states_at_the_fermi_level_per_eV_per_atom": 0.27, "mean_states_per_eV_per_atom_in_ranges_from_the_fermi_level": {"−1.5 to 0 eV": 0.32, "−0.3 to 0 eV": 0.29, "0 to 0.3 eV": 0.28, "0 to 1.5 eV": 0.4}, "shares_at_the_fermi_level_percent": {"Al 3p": 47, "Er 5d": 38, "the rest": 15}, "states_at_the_fermi_level_per_eV_per_atom_of_its_element": {"Er 5d": 0.42, "Al 3p": 0.17}}, "ground_state": {"method": "r²SCAN", "program": "our DFT code", "energy_above_hull_meV_per_atom": 0, "magnetic_order_without_4f_moments": "none"}, "notes_on_the_results": {"notes": ["Within 1.5 eV of the Fermi level the density of states, per eV and atom and averaged over about 0.1 eV, is highest (0.66) at +1.15 eV. Within 1.5 eV of the Fermi level it is lowest (0.25) at +0.35 eV."]}, "run_times": {"this_property": ["Our DFT code, r²SCAN single point with density of states (4 atoms, 9×9×9 k-mesh, 16×16×16 k-mesh for the density of states): 6 s on 4 vCPUs (AMD EPYC)."]}}